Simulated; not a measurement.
{"formula": "NiAuF5", "space_group": "C2/c", "property": "relaxed structure and formation energy", "method": {"name": "r²SCAN+U (U = 2.4 eV on Ni)", "program": "our DFT code", "known_error": "On oxides and halides with a U in our tests, it missed measured formation enthalpies by 0.03 eV per atom and volumes by 1% on average. Its competing phases and elements may have used any of our builds. Put on one zero, their energies agreed within 0.13 meV per atom in nine of ten, but about one magnetic run in fifty ended in another state."}, "notes": ["The values with spin–orbit coupling rest on a further run, with no atom moved and the spins started along c. All the others leave it out. In our tests on six compounds, our DFT code and VASP differed by 0.01 eV per atom on average in the coupling's effect on the formation energy.", "The hull is built from a list of measured and predicted phases of these elements, in the same method. Most of those were relaxed by a learned potential and then loosely by DFT, which in a few left the potential's cell as it was.", "The energies of the metals with a U, and of O₂, F₂ and Cl₂, each have a shift that is fitted to measured formation enthalpies.", "In our tests on fluorides of Cr and Co, the method favoured the metal's higher valence by about 0.2 eV per metal atom, which bears on the energy above the hull.", "A label such as F1 counts that element's sites, in the structure's order.", "The formation energy is relative to Ni's fitted energy, fcc Au and F₂'s fitted energy.", "Our list of phases has no other structure of this formula, so none was compared.", "In our tests on five chlorides and bromides, the gap in r²SCAN with a U was up to 1.5 eV too narrow. We have tested no fluoride, whose gap may be several eV too narrow.", "r²SCAN+U can choose the wrong magnetic order, or give one to a crystal that really has none."], "structure": {"cell": {"a": 6.108, "b": 8.353, "c": 7.173, "beta": 96.43}, "sites": [["Ni", "4a", 0, 0, 0], ["Au", "4e", 0, 0.3702, 0.25], ["F", "4e", 0, 0.8987, 0.25], ["F", "8f", 0.1325, 0.1896, 0.3874], ["F", "8f", 0.1648, 0.4626, 0.9006]], "relaxed_in": "r²SCAN+U (U = 2.4 eV on Ni)", "before_relaxation": {"source": "a calculated one from the Alexandria database", "space_group": "C2/c", "cell": {"a": 6.339, "b": 8.631, "c": 7.234, "beta": 97.15}, "sites": [["Ni", "4a", 0, 0, 0], ["Au", "4e", 0, 0.369, 0.25], ["F", "4e", 0, 0.905, 0.25], ["F", "8f", 0.1234, 0.1916, 0.3953], ["F", "8f", 0.1647, 0.4671, 0.9025]]}}, "values": {"formation_energy_eV_per_atom": -1.585, "energy_above_hull_meV_per_atom": 98, "band_gap_eV": 2.01, "gap_is_direct": false, "least_direct_gap_eV": 2.05, "density_g_per_cm3": 6.4, "volume_Å3_per_atom": 12.99, "magnetic_order": "antiferromagnetic", "kind_of_order_is_decided_in_this_method": true, "net_moment_μB_per_formula_unit": 0.0, "formation_energy_with_spin_orbit_eV_per_atom": -1.601, "band_gap_with_spin_orbit_eV": 2.06, "dimensions_of_bonding": 3, "is_polar": false, "nearest_neighbours_Å": {"Au–F": 1.93, "Ni–F": 1.98}, "neighbours": {"Ni": "6 F (2 at 1.98, 2 at 1.99 and 2 at 2.11 Å) [NiF₆ octahedron, angles 80 to 100°]", "Au": "4 F (2 at 1.93 and 2 at 1.97 Å) [AuF₄ square, angles 77 to 97°]", "F1": "2 Ni at 1.98 Å (129° apart)", "F2": "1 Au at 1.93 Å and 1 Ni at 1.99 Å (Au–F–Ni 132°)", "F3": "1 Au at 1.97 Å and 1 Ni at 2.11 Å (Au–F–Ni 120°)"}, "shortest_distances_of_other_pairs_Å": {"Ni–Au": 3.53, "Ni–Ni": 3.59}, "lowest_mixture_of_other_formulas": [{"formula": "NiAu2F8", "space_group": "P2_1/c", "share_of_atoms": 0.786, "formation_energy_eV_per_atom": -1.512, "structure_is_from": "the Materials Project"}, {"formula": "NiF2", "space_group": "P4_2/mnm", "share_of_atoms": 0.214, "formation_energy_eV_per_atom": -2.309, "structure_is_from": "the Materials Project"}], "energy_above_that_mixture_meV_per_atom": 98}, "notes_on_the_results": {"notes": ["DFT reaches this structure both by itself and after a learned potential has taken the relaxation's first steps. No distortion of lower symmetry was looked for, except any that an order of spins or orbitals brings, so the crystal may be unstable against one.", "Through its 6 F, Ni shares corners with 2 Ni (Ni–F–Ni 129°) and 4 Au. Through its 4 F, Au shares corners with 4 Ni.", "Occupations of the d shells' natural orbitals, out of 1 for each spin, with U = 2.4 eV on Ni: Ni, majority 1.00 × 3, 0.99, 0.98 and minority 1.00 × 2, 0.99, 0.12, 0.08.", "The band gap is indirect, from a point near k = (0.32, 0.19, −0.04) to the zone-boundary point k = (0.5, 0.5, −0.5). The least direct gap lies at a point near k = (0.3, 0.36, −0.05). Here k is in the reciprocal axes of the conventional cell."]}, "run_times": {"relaxation_and_ground_state": ["The learned potential PET-OMat, first guess at the structure, which DFT may not use (14 atoms): 8 s on 4 vCPUs (Intel Xeon).", "Our DFT code, r²SCAN+U single point, 8 runs (14 atoms): from 9 s (60 k-points, light settings) to 22 s (60 k-points, spin-polarised) on 4 vCPUs (AMD EPYC), summing to 2.2 min.", "Our DFT code, r²SCAN+U single point, 9 runs (spin-polarised): from 12 s (28 atoms, 36 k-points, light settings) to 22 s (14 atoms, 216 k-points) on 16 vCPUs, summing to 2.6 min.", "Our DFT code, r²SCAN+U relaxation, 3 runs (14 atoms, spin-polarised): from 8 s (60 k-points, 2 steps) to 20 s (60 k-points, 10 steps) on 16 vCPUs (AMD EPYC), summing to 39 s.", "Our DFT code, r²SCAN+U single point with band energies, 3 runs (14 atoms, 216 k-points, spin-polarised): from 22 s (bands at 30 k-points) to 32 s (bands at 122 k-points) on 16 vCPUs (AMD EPYC), summing to 86 s.", "Our DFT code, r²SCAN+U single point with band energies (14 atoms, 30 k-points, bands at 18 k-points, spin-polarised): 17 s on 4 vCPUs (AMD EPYC).", "Our DFT code, r²SCAN+U+SOC single point with band energies (14 atoms, 30 k-points, bands at 18 k-points): 14 s on 16 vCPUs (AMD EPYC).", "Together these used 89 vCPU-minutes."]}}